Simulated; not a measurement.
{"material": "amorphous Sn₅₁Zn₃₅In₁₄ oxide", "nominal_atomic_percent": {"In": 5.43, "O": 61.24, "Sn": 19.77, "Zn": 13.57}, "how_its_cells_were_made": "The learned potential PET-MAD-S 1.6 cooled 6 melts of about 102 atoms (starting temperature 3300 to 3700 K) at 73 to 82 K/ps, with its pressure corrected to DFT's, to 45% of their starting temperature, and then to 300 K in a few ps. VASP, in r²SCAN+rVV10 without spin, then relaxed each glass's atoms and volume at 0 K. Springs kept the hot anions from pairing. So fast a quench leaves more disorder than a real glass has, and the composition may really crystallise or unmix.", "cell": "Number 1 of 6. One cell's values scatter about the glass's.", "atoms_in_the_cell": {"In": 6, "O": 63, "Sn": 20, "Zn": 14}, "structure": {"method": "A learned potential's quench, last relaxed in r²SCAN+rVV10 by our DFT code.", "cubic_cell_side_angstrom": 10.878, "positions_angstrom": {"In": [[5.56, 9.15, 7.14], [9.39, 8.2, 1.58], [3.01, 9.1, 4.8], [9.51, 2.17, 10.41], [9.87, 10.36, 4.53], [7.25, 10.58, 0.82]], "O": [[8.62, 4.11, 10.15], [0.65, 2.81, 9.61], [2.43, 9.01, 2.74], [2.83, 2.52, 0.65], [8.87, 6.3, 6.51], [7.58, 8.73, 7.82], [1.73, 0.53, 8.13], [4.99, 7.55, 2.68], [7.33, 1.13, 9.89], [6.08, 0.31, 7.07], [8.32, 1.6, 1.48], [4.88, 5.19, 8.51], [4.1, 0.44, 9.36], [10.42, 3.46, 1.27], [0.5, 8.1, 6.56], [6.05, 9.15, 10.76], [7.22, 6.56, 3.82], [5.62, 3.36, 0.08], [8.77, 4.15, 4.5], [10.18, 9.89, 2.54], [8.69, 9.27, 10.63], [2.68, 7.01, 5.0], [6.06, 2.89, 8.26], [0.32, 5.61, 4.94], [10.29, 1.59, 4.3], [7.94, 6.75, 0.54], [0.18, 0.55, 0.03], [9.5, 1.0, 8.61], [2.69, 5.07, 10.31], [2.15, 7.07, 8.42], [3.86, 2.09, 6.17], [5.38, 8.95, 5.07], [0.51, 8.28, 0.82], [7.41, 4.53, 1.9], [7.41, 8.74, 2.13], [0.27, 5.17, 7.85], [7.75, 10.45, 4.2], [0.65, 9.25, 9.16], [3.08, 2.81, 8.64], [7.33, 6.07, 8.91], [6.24, 2.18, 3.88], [1.31, 10.51, 5.1], [2.6, 5.58, 2.09], [5.01, 6.0, 0.47], [10.81, 5.76, 10.73], [4.8, 3.76, 2.54], [9.67, 10.22, 6.6], [0.63, 2.36, 6.35], [9.03, 8.18, 4.81], [1.15, 1.09, 2.44], [2.74, 10.64, 0.51], [3.54, 1.0, 3.75], [9.75, 6.31, 2.52], [7.92, 1.91, 5.96], [3.09, 7.93, 10.77], [2.62, 4.68, 6.76], [5.08, 8.0, 8.79], [3.47, 9.61, 6.81], [8.9, 3.46, 7.61], [5.3, 4.2, 5.51], [2.33, 3.37, 4.09], [9.7, 7.28, 8.83], [5.57, 0.95, 1.32]], "Sn": [[1.03, 10.17, 1.53], [7.62, 1.59, 7.9], [0.64, 7.41, 9.84], [3.84, 6.55, 9.44], [3.89, 4.25, 0.82], [2.15, 1.26, 9.98], [9.13, 5.29, 8.31], [1.36, 3.48, 7.83], [7.28, 7.94, 9.68], [6.54, 2.66, 1.9], [6.45, 6.42, 1.92], [1.53, 1.51, 4.39], [4.3, 2.83, 4.31], [9.2, 5.06, 0.99], [9.24, 6.06, 4.49], [7.04, 8.6, 4.07], [4.43, 3.71, 7.3], [1.46, 6.36, 6.49], [3.23, 7.44, 1.82], [9.38, 8.25, 6.95]], "Zn": [[4.24, 9.58, 10.26], [10.12, 1.89, 2.41], [6.62, 0.69, 5.19], [9.66, 2.92, 5.73], [6.49, 4.45, 9.55], [10.0, 10.27, 9.63], [3.6, 0.99, 1.83], [3.73, 0.64, 7.4], [0.02, 0.68, 7.25], [5.44, 1.65, 9.98], [1.87, 5.28, 3.84], [7.09, 3.62, 5.17], [1.07, 4.16, 0.15], [1.71, 9.39, 7.58]]}}, "density": {"method": "The volume that VASP's r²SCAN+rVV10 gave after the learned potential's quench.", "known_error": "It was 4% from the measured density (root mean square) in 45 oxide glasses and dense films.", "g_per_cm3": 6.43}, "thermal_conductivity": {"method": "Calculated by the harmonic theory of Allen and Feldman, in r²SCAN+rVV10 without spin, by our plane-wave PAW DFT code. That relaxed the cell's atoms again at its volume, to 0.003 eV/Å, and found its force constants by perturbation theory, at 500 eV and Γ. They were interpolated to 4×4×4 wavevectors, with the long-ranged forces of the Born charges. A mode's diffusivity sums its couplings to the others by the heat flux, and we gave that sum's delta function a Gaussian's standard deviation of 1 meV, which is four spacings of the lower half of the modes. The modes have Bose–Einstein statistics, and the structure is frozen at every temperature. Anharmonicity, the long free paths of sound waves, any electrons' heat and a film's interfaces are left out.", "known_error": "It usually reads low, and it failed its check on films. For about 55 bulk oxide glasses at room temperature, it gave a median 0.8 of the measured value, and 0.65 to 1.1 for eight in ten. About a quarter of those were measured as diffusivities, which we multiplied by our own heat capacities. For 19 oxide and nitride films the median was 0.8 too, but that range was 0.5 to 1.6, and it predicted the changes between one laboratory's films no better than assuming none. In–Zn and In–Ga–Zn oxides read 0.45 to 0.75, and no oxide of Hf or Zr could be checked. Other temperatures are nearly unchecked, and the cold values can be much lower still, as Si₃N₄'s was at 100 K.", "at_300_k_w_per_m_k": 0.806, "along_x_y_and_z_at_300_k_w_per_m_k": [0.8, 0.805, 0.812], "by_temperature_w_per_m_k": {"100 K": 0.435, "150 K": 0.581, "200 K": 0.683, "250 K": 0.755, "300 K": 0.806, "400 K": 0.867, "500 K": 0.901, "600 K": 0.92}}, "dielectric_response": {"method": "Perturbation theory in r²SCAN+rVV10 by our DFT code, on a shifted 2×2×2 mesh, with the ions' part from the harmonic modes at Γ. One soft mode can dominate that part in a cell.", "known_error": "These weren't themselves checked against measurements. In 356 oxide cells both constants were a median 2% above those of a method in VASP, whose static constant erred by about 25% against measured oxides. That one was 1.6 to 1.8 times too high for five of nine films with much La or Zr, and only 0.4 to 0.6 of the four highest measured constants, those of Nb₂O₅, SrTa₂O₆, LaLuO₃ and a bismuth borate.", "electronic_dielectric_constant": 4.35, "static_dielectric_constant": 16.3, "mean_born_charges_e": {"In": 3.35, "O": -2.09, "Sn": 4.04, "Zn": 2.2}}, "run_times": ["r²SCAN+rVV10 relaxation, perturbation theory with a field and Allen–Feldman sums in our DFT code (103 atoms): 814 s on 16 vCPUs (AMD EPYC)."]}